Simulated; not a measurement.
{"formula": "Ti4V2Mo", "space_group": "R-3m", "property": "magnetic ground state among collinear orders", "method": {"name": "r²SCAN", "program": "dft", "known_error": "On metals of V to Ni other than oxides and halides in our tests, it told rightly whether a magnet has a net moment or is an antiferromagnet in 82 of 96, made strong magnets' net moments 14% too large on average, and gave moments to 13 of 22 that have no magnetic order. Its competing phases and elements may have used any of our builds. Put on one zero, their energies agreed within 0.13 meV per atom in nine of ten, but about one magnetic run in fifty ended in another state."}, "notes": ["The moments are spins alone, and a site's is that within a sphere whose radius is about 0.4 of its atom's shortest bond.", "A label such as Ti1 counts that element's sites, in the structure's order.", "Plain r²SCAN's moments in the antiferromagnetic metals that we tested were about right where the measured ones are large, but 1 to 2 μB too high where those are about 2 μB or less. Plain r²SCAN also gives moments, small or large, to many metals that have no magnetic order."], "caution": "Some of these results are doubtful; see the notes after them.", "values": {"magnetic_order": "antiferromagnetic", "kind_of_order_is_decided_in_this_method": true, "net_moment_μB_per_formula_unit": 0.0, "site_moments_μB": {"Ti1": [0.05, -0.05], "Ti2": [0.71, -0.71], "V": [1.68, -1.68]}, "list_of_orders": [{"order": "the ground state's order (spins opposed in all of the V–V pairs at 2.67 Å and none of the Ti2–V pairs at 2.68 Å)", "energy_meV_per_magnetic_atom": -231}, {"order": "spins opposed in all of the V–V pairs at 2.67 Å, none of the Ti2–V pairs at 2.68 Å and all of the Ti1–V pairs at 2.94 Å (0.3 to 0.8 μB on Ti)", "energy_meV_per_magnetic_atom": -221}, {"order": "Ti opposed to V (spins opposed in none of the V–V pairs at 2.67 Å, all of the Ti2–V pairs at 2.68 Å and all of the Ti1–V pairs at 2.94 Å) (0.7 μB on Ti and 0.9 μB on V)", "energy_meV_per_magnetic_atom": 0}]}, "structure": {"cell": {"a": 4.37, "c": 20.333}, "sites": [["Ti", "6c", 0, 0, 0.2896], ["Ti", "6c", 0, 0, 0.4332], ["V", "6c", 0, 0, 0.1449], ["Mo", "3a", 0, 0, 0]], "relaxed_in": "r²SCAN", "starting_structure": "a calculated one from the Alexandria database"}, "ground_state": {"method": "r²SCAN", "program": "dft", "energy_above_hull_meV_per_atom": 28}, "notes_on_the_results": {"notes": ["By their coarse meshes of k-points, the list's energies can be several meV off.", "Spins are opposed in all of the V–V pairs at 2.67 Å. The spins form alternating (012) layers, 1.5 to 2.1 Å apart.", "This is the lowest state found from 66 collinear starts. The list's distances and energies, per V, are from rougher runs with fewer k-points, on one structure close to the final one. With the two compared states relaxed and with the full k-points, this state lies 180 meV per V below the state that parallel spins led to. Some spins of a parallel start turned over by themselves, so there is no relaxed parallel state to compare with."]}}